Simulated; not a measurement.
{"formula": "EuIn2As2", "space_group": "P6_3/mmc", "property": "a calculation that gave no result", "of": "relaxed structure and ground state", "method": {"name": "rVV10", "program": "VASP 6.6.1", "in_general": "The crystal is relaxed with density functional theory in VASP, a plane-wave PAW code, using rVV10, a nonlocal van der Waals functional, with spin. DFT starts from a learned potential's guess (PET-MAD or PET-OMat) where that lies near the starting structure, and from the starting structure too where the guess goes far. A few collinear magnetic orders are tried wherever a moment survives, and the relaxation keeps the starting symmetry unless such an order lowers it. All this is at 0 K, for perfectly ordered crystals, without zero-point energy, spin–orbit coupling or a Hubbard U. VASP gives the energies, forces and stresses, and our own optimiser moves the atoms and the cell, with the stress corrected for the finite cutoff."}, "notes": ["Its times may leave out other runs that it had begun."], "structure": {"relaxed_in": null, "starting_structure": "a measured one from the Crystallography Open Database", "before_relaxation": {"space_group": "P6_3/mmc", "cell": {"a": 4.207, "c": 17.889}, "sites": [["Eu", "2a", 0, 0, 0], ["In", "4f", "1/3", "2/3", 0.1727], ["As", "4f", "1/3", "2/3", 0.6075]]}}, "notes_on_the_results": {"notes": ["The electrons did not reach self-consistency."]}, "run_times": {"this_calculation": ["VASP, rVV10 single point, 6 runs (10 atoms, spin-polarised): from 2.1 min (25 k-points, light settings) to 12 min (324 k-points) on 16 vCPUs, summing to 39 min.", "VASP, rVV10 single point, 7 runs (spin-polarised): from 8.2 min (20 atoms, 64 k-points, light settings) to 4.3 h (40 atoms, 32 k-points, light settings) on 32 vCPUs, summing to 7.7 h.", "The learned potential PET-OMat, finite-difference Hessian to precondition DFT's relaxation (10 atoms): 8 s on 4 vCPUs (Intel Xeon).", "VASP, rVV10 relaxation (10 atoms, 98 k-points, spin-polarised, 4 steps): 16 min on 16 vCPUs (AMD EPYC).", "VASP, rVV10 single point with band energies, with its SCF unconverged, 2 runs (10 atoms, 324 k-points, spin-polarised): 39 to 75 min each on 16 vCPUs (AMD EPYC).", "VASP, check of an input that wasn't run, unfinished: 2 s on 16 vCPUs (AMD EPYC).", "Together these used 293 vCPU-hours."]}}